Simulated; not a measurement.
{"formula": "MnBPO4(OH)2", "space_group": "P3_221", "property": "effective masses", "method": {"name": "r²SCAN+U without spin–orbit coupling or phonons, as the bare bands' conductivity masses, averaged over each edge's carriers at 300 K", "program": "The DFT code and BoltzTraP2 26.3.1"}, "notes": ["A carrier's mass is the harmonic mean over directions.", "The distance to the next band is the least at one k-point, among the states within 0.1 eV of the edge.", "A density-of-states mass is that of one band with both spins which would hold as many carriers.", "The moments are held in their order, which a real crystal may have lost at 300 K. Another order, even of nearly the same energy, can halve or double a heavy mass.", "These masses can depend strongly on the U, and with the same U two codes differed by a quarter in one of our tests. Real carriers in such a crystal may hop as small polarons, which are left out.", "The remaining notes are on the crystal's structure and ground state.", "In our tests on oxides of divalent Mn or Ni, the gap in r²SCAN with a U was mostly too narrow, by up to 1.8 eV.", "r²SCAN+U can choose the wrong magnetic order, or give one to a crystal that really has none."], "caution": "Some of these results are doubtful; see the notes after them.", "structure": {"cell": {"a": 7.559, "c": 12.937}, "sites": [["Mn", "3a", 0.123, 0, "2/3"], ["Mn", "3b", 0.2557, 0, "1/6"], ["H", "6c", 0.024, 0.6262, 0.733], ["H", "6c", 0.285, 0.5995, 0.9291], ["B", "6c", 0.2404, 0.5483, 0.4621], ["P", "6c", 0.0881, 0.3334, 0.0986], ["O", "6c", 0.0137, 0.2248, 0.6657], ["O", "6c", 0.0453, 0.4571, 0.5173], ["O", "6c", 0.0773, 0.8658, 0.5101], ["O", "6c", 0.1544, 0.7507, 0.7249], ["O", "6c", 0.2087, 0.5852, 0.8659], ["O", "6c", 0.2454, 0.7146, 0.3975]], "relaxed_in": "r²SCAN+U (U = 1.7 eV on Mn)", "starting_structure": "a measured one from the Crystallography Open Database"}, "values": {"electron_mass_mₑ": 0.56, "electron_masses_by_direction_mₑ": {"in the ab plane": 0.56, "along c": 0.57}, "electron_density_of_states_mass_mₑ": 0.35, "effective_density_of_conduction_states_at_300_K_per_cm3": 5.3e+18, "conduction_bottom_at": "Γ", "distance_to_the_next_conduction_band_of_its_spin_eV": 0.5, "distance_to_the_conduction_bottom_of_the_other_spin_eV": 0.1, "hole_mass_mₑ": 39, "hole_masses_by_direction_mₑ": {"in the ab plane": 44, "along c": 32}, "hole_density_of_states_mass_mₑ": 11, "effective_density_of_valence_states_at_300_K_per_cm3": 8.7e+20, "valence_top_at": "H", "distance_to_the_next_valence_band_of_its_spin_eV": 0.0, "distance_to_the_valence_top_of_the_other_spin_eV": 0.13}, "ground_state": {"method": "r²SCAN+U", "program": "dft", "energy_above_hull_meV_per_atom": 0, "magnetic_order": "ferrimagnetic"}, "notes_on_the_results": {"notes": ["The remaining notes are on the crystal's structure and ground state.", "Its opposed Mn moments are equal, as in an antiferromagnet, and it counts as ferrimagnetic only because no symmetry relates their sites."], "on_the_method": {"known_error": "We have no test on magnets or on bands as narrow as its holes', whose masses depend strongly on the functional and the U, and whose real carriers often hop as small polarons."}}, "run_times": {"this_property": ["r²SCAN+U single point with band energies, 7 runs (66 atoms, 72 k-points, spin-polarised): from 64 s (bands at 24 k-points) to 7.3 min (bands at 160 k-points) on 16 vCPUs (Intel Xeon), summing to 33 min.", "BoltzTraP2, band interpolation and Boltzmann transport (66 atoms, 16 bands, 119 irreducible k-points): 5 s on 4 vCPUs (Intel Xeon).", "Together these used 8.8 vCPU-hours."]}}